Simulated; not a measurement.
{"formula": "Mn2FeRh3", "space_group": "P4/mmm", "property": "magnetic ground state among collinear orders", "method": {"name": "r²SCAN", "program": "dft", "known_error": "On metals of V to Ni other than oxides and halides in our tests, it told rightly whether a magnet has a net moment or is an antiferromagnet in 82 of 96, made strong magnets' net moments 14% too large on average, and gave moments to 13 of 22 that have no magnetic order. Its competing phases and elements may have used any of our builds. Put on one zero, their energies agreed within 0.13 meV per atom in nine of ten, but about one magnetic run in fifty ended in another state."}, "notes": ["The moments are spins alone, and a site's is that within a sphere whose radius is about 0.4 of its atom's shortest bond.", "A label such as Rh1 counts that element's sites, in the structure's order.", "The polarisation is averaged over about 0.1 eV.", "Moments that are too large can reverse the polarisation's sign, as they do in iron.", "r²SCAN puts the magnetic metals Cr, Fe and Co too low in energy beside many of their compounds, so one that has been made can seem unstable, most of all where that element is among its competing phases.", "In our tests r²SCAN made most magnetic metals' net moments too large, a few by over half. A weak moment can be several times too large, and even a large one may not be real.", "r²SCAN's large moments on Mn made several metals' volumes over 5% too large in our tests."], "caution": "Some of these results are doubtful; see the notes after them.", "values": {"magnetic_order": "ferromagnetic", "kind_of_order_is_decided_in_this_method": true, "net_moment_μB_per_formula_unit": 13.25, "magnetisation_T": 1.87, "site_moments_μB": {"Mn": 3.8, "Fe": 3.46, "Rh1": 0.51, "Rh2": 0.9}, "spin_polarisation_at_fermi_level_percent": 72, "list_of_orders": [{"order": "parallel spins", "energy_meV_per_magnetic_atom": 0}, {"order": "spins opposed in 1/5 of the Mn–Mn pairs at 3.02 Å, none of the Fe–Fe pairs at 3.02 Å and none of the Fe–Mn pairs at 3.03 Å", "energy_meV_per_magnetic_atom": 35}, {"order": "spins opposed in 1/5 of the Mn–Mn pairs at 3.02 Å, 1/4 of the Fe–Fe pairs at 3.02 Å and none of the Fe–Mn pairs at 3.03 Å", "energy_meV_per_magnetic_atom": 63}, {"order": "Fe opposed to Mn (spins opposed in none of the Mn–Mn pairs at 3.02 Å, none of the Fe–Fe pairs at 3.02 Å and all of the Fe–Mn pairs at 3.03 Å)", "energy_meV_per_magnetic_atom": 79}, {"order": "spins opposed in all of the Mn–Mn pairs at 3.02 Å, all of the Fe–Fe pairs at 3.02 Å and all of the Fe–Mn pairs at 3.03 Å", "energy_meV_per_magnetic_atom": 147}]}, "structure": {"cell": {"a": 3.019, "c": 9.082}, "sites": [["Mn", "2g", 0, 0, 0.3341], ["Fe", "1a", 0, 0, 0], ["Rh", "1d", 0.5, 0.5, 0.5], ["Rh", "2h", 0.5, 0.5, 0.1601]], "relaxed_in": "r²SCAN", "starting_structure": "a guess, made by putting other elements into another crystal's structure, and relaxing or resizing it with learned potentials"}, "ground_state": {"method": "r²SCAN", "program": "dft", "energy_above_hull_meV_per_atom": 6}, "notes_on_the_results": {"notes": ["By their coarse meshes of k-points, the list's energies can be several meV off.", "This is the lowest state found from 14 collinear starts. The list's distances and energies, per Mn or Fe atom, are from rougher runs with fewer k-points, on the structure relaxed from parallel spins. With the two compared states relaxed and with the full k-points, the best other state lies 30 meV per Mn or Fe atom higher. The list leaves out further states, from +92 up.", "The ground state leaves out spin–orbit coupling, which is strong on Rh, and can change or remove the moments, and with them the order and any gap."]}}